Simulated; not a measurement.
{"formula": "LiAu3ZrTe4", "space_group": "P-43m", "property": "Bader charges", "method": {"name": "r²SCAN+rVV10, with Bader's analysis of the density", "program": "our DFT code", "known_error": "In our tests on over 100 crystals, our DFT code's and VASP's mean charges of an element differed by 0.01 e in the median, and by about 0.3 e at most, in perchlorates, where our DFT code's match a calculation with all the electrons."}, "notes": ["A Bader charge is not an oxidation state: in a salt it's usually smaller, and in an alloy it also counts how the atoms share the space.", "Our own script averages the atoms' charges, and gives any maximum of the density on a bond between two like atoms of a non-metal or metalloid to those atoms.", "The values leave out spin–orbit coupling.", "The remaining notes are on the crystal's structure and ground state.", "Without spin–orbit coupling, a narrow gap in r²SCAN+rVV10 of a compound of Sb, Te, Hg or Tl can be too wide as well as too narrow."], "structure": {"cell": {"a": 6.351}, "sites": [["Li", "1a", 0, 0, 0], ["Au", "3c", 0, 0.5, 0.5], ["Zr", "1b", 0.5, 0.5, 0.5], ["Te", "4e", 0.2474, 0.2474, 0.2474]], "relaxed_in": "r²SCAN+rVV10", "starting_structure": "a calculated one from the Open Quantum Materials Database"}, "values": {"mean_charges_e": {"Li": 0.88, "Au": -0.39, "Zr": 1.72, "Te": -0.36}, "mean_basin_volumes_Å3": {"Li": 4.0, "Au": 28.4, "Zr": 15.3, "Te": 37.9}}, "ground_state": {"method": "r²SCAN+rVV10", "program": "our DFT code", "energy_above_hull_meV_per_atom": 55, "magnetic_order": "none"}, "run_times": {"this_property": ["Our DFT code, r²SCAN+rVV10 single point with Bader charges (9 atoms, 256 k-points): 55 s on 4 vCPUs (Intel Xeon)."]}}